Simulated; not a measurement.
{"what": "Modifying a surface, as before an etch: added Br, on bare VN(100)", "coverage": "12 Br atoms in the cell, which is 17.9 per nm², or 3/2 for each (1×1) cell of the unreconstructed face", "series": "The coverage changes, through 1, 2, 4, 6, 8 and 12 in the cell.", "method": "Plane-wave PAW DFT in our DFT code, with a smooth cutoff centred on 570 eV, a shifted 4×4 mesh, a dipole correction, and Gaussian smearing of 0.2 eV, extrapolated to zero. Slabs and gases were relaxed in r²SCAN+rVV10. RPBE and rev-vdW-DF2 are single points on the r²SCAN+rVV10 structures and lattice, and of those only rev-vdW-DF2 has dispersion. The cell keeps the untreated lattice, so a modified layer can be strained. Energies have no zero-point, thermal or spin–orbit terms, and none is a barrier. Each slab's energy had a search for lower electronic states, spin-polarised ones included. Each gas is the lowest of a few shapes, in each functional's own lowest spin, which needn't be the measured ground state.", "starting_surface": "V₃₂N₃₂, over 67.0 Å². The slab was cut from the bulk crystal, with 4 atomic layers. The lowest 2 are held at the bulk's places.", "search": "Basin hopping with short anneals, on the learned potentials PET-MAD-XS and PET-MAD-S (1.6), which have no spin, tried 13,693 structures, with the added atoms on the surface, in its bonds and beneath it. From the lowest, 200 more were tried on another learned potential. In at least one round the lowest there didn't count, as part of its layer had come off or stood too high. The lowest structures on like materials and with other added elements were also tried here, first on a learned potential. The surface's own atoms could move, but none was added or lost. A structure didn't count if a molecule had come off, if two like added atoms had bonded, if one lay among the held atoms, or if it stood over 6 Å above the starting top. As that limit had refused lower structures here, a last search of 4,637 more, and then on the other potential, allowed 9 Å. DFT calculated 24 of them and relaxed 14, with PET-MAD-S choosing the optimiser's steps. The lowest in this cell needn't be the real surface's form, nor one that it can reach.", "known_errors": "This surface's values haven't been checked against measurements. On elemental metals, r²SCAN+rVV10 overbound 14 measured adatoms by a mean 12% of their bonds (0.41 eV), and RPBE erred by 5%. Against nine measured enthalpies of reactions among main-group gases, the bare electronic energies were off by a mean 2% (0.16 eV) in r²SCAN+rVV10, 8% in RPBE, 5% in rev-vdW-DF2 and 2% in HSE06. Against four of tungsten's fluorides, which also lack spin–orbit coupling, r²SCAN+rVV10 overbound by a mean 7% (0.9 eV). Removal energies haven't been checked against measurements, and aren't etch rates. They can jump by several eV between coverages, with how well the hole heals. Of about 1,600 whose remaining atoms another calculation also reached, a fifth were over 10% lower with the rest in its lowest known form. RPBE's removal energies can be far below the others'. In one test each on Si, TiN and HfO₂, relaxing the slabs in RPBE at its own volume raised them by 1, 5 and 19% (up to 0.65 eV), which closed under a fifth of that difference. A second search, twice as hard and from another seed, ended over 0.05 eV a cell above or below the first in 3 of 78 plain overlayers, and in 33 of 76 rebuilt layers. Those 33 differed by a median 3% of the mean reaction energy (0.04 eV), and four by over 10%. On the same structures and one k-point, VASP differed from our DFT code by a mean 0.7% in both 173 reaction energies (0.01 eV) and 100 removal energies (0.03 eV). Lower structures can still have been missed. A rebuilt layer's shift of levels depends on the structure that its search ended in, which all the methods share. In 76 such layers a second search moved it by a mean 22% (0.24 eV) in r²SCAN+rVV10, and by up to 2 eV, with a change of sign. It moved 78 plain overlayers' shifts by a mean 4%, and seven of those by 0.05 to 0.5 eV. ", "doubts": ["Some of these results are doubtful; see the notes after them."], "lowest_structure_in_r²SCAN+rVV10": "Back bonds broken in the cell: 21. Added atoms that lie beneath a neighbour: 6. Atoms other than H, N, O, S and halogens that lie over 1.2 Å from the starting places that they best match: 9 V (up to 8.0 Å; 8 lifted by over 1.5 Å, and at most 8.0). With so many moved, another matching of the atoms could give far fewer broken and new bonds. The added atoms have parted a group of 31 of its own atoms from the rest, so which atom came from where is unsure.", "reaction_energies_eV (negative is downhill)": [{"reaction": "1/2 Br₂(g) → Br(surface)", "mean_from_the_starting_surface": {"r²SCAN+rVV10": -0.93, "RPBE": -0.5, "rev-vdW-DF2": -0.76}, "methods_on_its_sign": "they agree", "mean_from_8_to_12_in_the_cell": {"r²SCAN+rVV10": -0.29, "RPBE": -0.22, "rev-vdW-DF2": -0.33}}, {"reaction": "Br(g) → Br(surface)", "mean_from_the_starting_surface": {"r²SCAN+rVV10": -2.1, "RPBE": -1.62, "rev-vdW-DF2": -2.0}, "methods_on_its_sign": "they agree"}, {"reaction": "HBr(g) → Br(surface) + 1/2 H₂(g)", "mean_from_the_starting_surface": {"r²SCAN+rVV10": -0.41, "RPBE": -0.03, "rev-vdW-DF2": -0.32}, "methods_on_its_sign": "too near zero to tell"}], "taking_off_an_atom": {"about": "The energy to take one atom of the surface into the gas, alone or with ligands from within 5 Å. PET-MAD-S ranked up to 12 unlike atoms that have enough within that reach, mostly with only their own and the nearest others, and DFT relaxed what the easiest of those left behind. That had no further search, so each value is an upper bound on its reaction's energy in this cell. A lone atom was taken from a modified site. Bonds and moves are net changes, since a like atom can drop into the hole. Only these products were tried.", "from_this_surface": [{"leaves_as": "VBr(g)", "its_unpaired_electrons_in_r²SCAN+rVV10": 4, "energy_eV": {"r²SCAN+rVV10": 6.06, "RPBE": 5.31, "rev-vdW-DF2": 6.09}, "methods_on_the_sign": "they agree", "bonds_cut": {"V–Br": 4}, "its_ligands": "It had 1 of its 1 ligand already.", "atoms_tried": 8, "largest_move_of_the_rest_Å": 0.41, "doubts": ["Some of these results are doubtful; see the notes after them."], "with_the_rest_in_its_lowest_known_form": {"about": "Another calculation reached a lower structure of the remaining atoms, by taking VBr off the surface with added Br (12 in the cell), in another structure of that surface. Getting there from this one may take several hops, which weren't calculated, or only another order of the spins.", "energy_eV": {"r²SCAN+rVV10": 5.55, "RPBE": 4.89, "rev-vdW-DF2": 5.96}, "doubts": ["Some of these results are doubtful; see the notes after them."], "notes_on_the_results": {"doubts": ["It's magnetic in r²SCAN+rVV10 (30.5 μB over all atoms) but hardly or not at all in rev-vdW-DF2, so that may be r²SCAN's known excess of magnetism.", "In r²SCAN+rVV10 the program warned of: unconfirmed state."]}}, "notes_on_the_results": {"doubts": ["It's magnetic in r²SCAN+rVV10 (30.4 μB over all atoms) but hardly or not at all in rev-vdW-DF2, so that may be r²SCAN's known excess of magnetism.", "In r²SCAN+rVV10 the program warned of: unconfirmed state.", "In RPBE the program warned of: unfinished search."]}}, {"leaves_as": "VBr₄(g)", "its_unpaired_electrons_in_r²SCAN+rVV10": 1, "energy_eV": {"r²SCAN+rVV10": 2.27, "RPBE": -0.18, "rev-vdW-DF2": 1.82}, "methods_on_the_sign": "they disagree, though the two with dispersion agree", "bonds_cut": {"V–N": 5, "V–Br": 5}, "net_bonds_gained_by_the_rest": {"V–N": 5, "V–Br": -2}, "its_ligands": "It had 1 of its 4 ligands, and took 3 from other atoms.", "atoms_tried": 8, "largest_move_of_the_rest_Å": 2.98, "doubts": ["Some of these results are doubtful; see the notes after them."], "with_the_rest_in_its_lowest_known_form": {"about": "Another calculation reached a lower structure of the remaining atoms, by taking VBr₄ off the surface with added Br (12 in the cell), in another structure of that surface. Getting there from this one may take several hops, which weren't calculated, or only another order of the spins.", "energy_eV": {"r²SCAN+rVV10": 1.95, "RPBE": -0.44, "rev-vdW-DF2": 1.59}, "doubts": ["Some of these results are doubtful; see the notes after them."], "notes_on_the_results": {"doubts": ["It's magnetic in r²SCAN+rVV10 (32.6 μB over all atoms) but hardly or not at all in rev-vdW-DF2, so that may be r²SCAN's known excess of magnetism.", "In r²SCAN+rVV10 the program warned of: unconfirmed state.", "In RPBE the program warned of: unfinished search.", "In rev-vdW-DF2 the program warned of: unconfirmed state."]}}, "notes_on_the_results": {"doubts": ["It's magnetic in r²SCAN+rVV10 (31.1 μB over all atoms) but hardly or not at all in rev-vdW-DF2, so that may be r²SCAN's known excess of magnetism.", "In r²SCAN+rVV10 the program warned of: unconfirmed state.", "In rev-vdW-DF2 the program warned of: unconfirmed state."]}}], "from_the_starting_surface": [{"leaves_as": "V(g)", "its_unpaired_electrons_in_r²SCAN+rVV10": 5, "energy_eV": {"r²SCAN+rVV10": 7.63, "RPBE": 6.79, "rev-vdW-DF2": 8.02}, "methods_on_the_sign": "they agree", "bonds_cut": {"V–N": 5}, "atoms_tried": 1, "largest_move_of_the_rest_Å": 0.19, "doubts": ["Some of these results are doubtful; see the notes after them."], "with_the_rest_in_its_lowest_known_form": {"about": "Another calculation reached a lower structure of the remaining atoms, by taking VBr₄ off the surface with added Br (4 in the cell). Getting there from this one may take several hops, which weren't calculated, or only another order of the spins.", "energy_eV": {"r²SCAN+rVV10": 7.47, "RPBE": 6.84, "rev-vdW-DF2": 8.05}, "doubts": ["Some of these results are doubtful; see the notes after them."], "notes_on_the_results": {"doubts": ["It's magnetic in r²SCAN+rVV10 (34.9 μB over all atoms) but hardly or not at all in rev-vdW-DF2, so that may be r²SCAN's known excess of magnetism.", "In r²SCAN+rVV10 the program warned of: unconfirmed state.", "In RPBE the program warned of: unconfirmed state.", "In rev-vdW-DF2 the program warned of: unconfirmed state."]}}, "notes_on_the_results": {"doubts": ["It's magnetic in r²SCAN+rVV10 (34.2 μB over all atoms) but hardly or not at all in rev-vdW-DF2, so that may be r²SCAN's known excess of magnetism.", "In r²SCAN+rVV10 the program warned of: unconfirmed state.", "In RPBE the program warned of: unconfirmed state.", "In rev-vdW-DF2 the program warned of: unconfirmed state."]}}]}, "the_modified_layer": {"about": "All in r²SCAN+rVV10, as means over each group. For the surface's own atoms, two numbers are the values before and after the modification. Bonds are judged by distance. A back bond joins two of the starting surface's atoms, other than H and terminal groups, and counts as broken once it's 25% longer or another atom has gone into it. ICOHP (more negative for a stronger covalent bond, and not a bond energy) and the bond order ICOBI come from our DFT code's own, still provisional projection, and compare only between bonds of the same elements. Bader's charges are left out where their basins are in doubt. Löwdin's depend on the projection, and show only trends.", "added_atoms": [{"atoms": "6 Br, bonded to 2 V, with at least one of those over 0.6 Å above it", "height_over_those_Å": -0.01, "Bader_charge_e": -0.54, "Löwdin_charge_e": -0.29, "Br–V": {"length_Å": 2.597, "range_Å": [2.52, 2.76], "ICOHP_eV": -2.29, "ICOBI": 0.37}}, {"atoms": "4 Br, bonded to 2 V", "height_over_those_Å": 1.08, "Bader_charge_e": -0.53, "Löwdin_charge_e": -0.27, "Br–V": {"length_Å": 2.555, "range_Å": [2.52, 2.59], "ICOHP_eV": -2.43, "ICOBI": 0.46}}, {"atoms": "2 Br, bonded to 1 V", "height_over_those_Å": 2.34, "Bader_charge_e": -0.42, "Löwdin_charge_e": -0.22, "Br–V": {"length_Å": 2.344, "range_Å": [2.3, 2.39], "ICOHP_eV": -4.0, "ICOBI": 0.96}}], "lowest_and_highest_added_atom_over_the_starting_top_Å": [-1.78, 8.15], "mean_distance_to_the_nearest_like_added_atom_Å": {"Br": 3.27}, "the_surface's_atoms": [{"atoms": "12 V, bonded to 1 Br of the added atoms", "rise_Å": 0.52, "Bader_charge_e": [1.69, 1.74], "change_of_Löwdin_charge_e": 0.02, "size_of_the_Hirshfeld_moment_μB": [1.06, 1.08], "back_bonds_an_atom": {"before": 5.5, "kept": 5.0, "broken": 0.5}, "kept_back_bonds": {"to": "N", "length_Å": [2.04, 2.046], "ICOHP_eV": [-3.42, -3.43], "ICOBI": [0.512, 0.525]}}, {"atoms": "5 lifted V, bonded to 1 Br of the added atoms", "rise_Å": 5.04, "Bader_charge_e": [1.63, 1.79], "change_of_Löwdin_charge_e": 0.1, "size_of_the_Hirshfeld_moment_μB": [1.18, 0.81], "back_bonds_an_atom": {"before": 6.0, "kept": 5.0, "broken": 1.0}, "kept_back_bonds": {"to": "N", "length_Å": [2.066, 2.059], "ICOHP_eV": [-3.13, -3.55], "ICOBI": [0.432, 0.573]}}, {"atoms": "1 lifted V, bonded to 5 Br of the added atoms", "rise_Å": 8.0, "Bader_charge_e": [1.62, 1.58], "change_of_Löwdin_charge_e": 0.08, "size_of_the_Hirshfeld_moment_μB": [1.18, 1.82], "back_bonds_an_atom": {"before": 6.0, "kept": 0.0, "broken": 6.0}}], "broken_back_bonds_in_the_cell": 21, "the_cell's_net_and_summed_absolute_moments_μB": {"before": [5.45, 36.8], "after": [-0.27, 34.6], "note": "18.8 of that last sum lies on the held atoms at the slab's back, and not in the modified layer."}}, "levels_eV": {"work_function_before_and_after": {"r²SCAN+rVV10": [3.64, 6.09], "RPBE": [3.5, 5.5], "rev-vdW-DF2": [4.04, 5.7]}, "its_change": {"r²SCAN+rVV10": 2.45, "RPBE": 2.0, "rev-vdW-DF2": 1.66}}, "other_structures": {"others_that_r²SCAN+rVV10_relaxed_to_within_0.01_to_0.2_eV_a_cell": 2, "some_with_other_sites_or_bonds (which needn't be the next lowest)": [{"r²SCAN+rVV10_energy_above_this_one_eV_a_cell": 0.22, "added_atoms": "6 Br bonded to 2 V, with at least one of those over 0.6 Å above it; 4 Br bonded to 2 V; 2 Br bonded to 1 V. Broken bonds of the surface's own: 19."}, {"r²SCAN+rVV10_energy_above_this_one_eV_a_cell": 0.44, "added_atoms": "6 Br bonded to 1 V; 6 Br bonded to 2 V, with at least one of those over 0.6 Å above it. Broken bonds of the surface's own: 16."}]}, "structure": {"about": "Relaxed in r²SCAN+rVV10, in Cartesian Å, and without its 16 deepest atoms.", "cell": [[8.183, 0.0, 0.0], [0.0, 8.183, 0.0], [0.0, 0.0, 26.0]], "added": ["Br 6.16 4.06 16.49", "Br 7.94 5.81 13.80", "Br 7.94 2.31 13.79", "Br 4.42 5.82 13.77", "Br 4.45 2.27 13.77", "Br 2.09 8.15 13.75", "Br 3.65 4.07 6.64", "Br 0.48 4.12 6.62", "Br 0.50 8.15 6.61", "Br 3.66 0.03 6.60", "Br 6.14 6.17 6.57", "Br 6.17 2.01 6.57"], "others": ["V 6.17 4.06 14.19", "V 1.86 8.15 11.38", "N 2.10 2.06 11.29", "N 0.01 8.18 11.26", "N 2.06 6.10 11.24", "V 8.16 2.23 11.22", "V 8.11 5.91 11.21", "N 0.01 4.09 11.19", "V 4.39 6.00 11.19", "N 4.13 4.09 11.19", "V 4.17 2.26 11.19", "N 6.19 6.16 11.17", "N 4.21 8.14 11.14", "V 2.08 4.08 11.10", "N 6.17 1.99 11.09", "V 6.28 0.03 11.06", "V 2.07 6.25 9.37", "V 2.12 1.91 9.36", "N 2.09 4.08 9.35", "V 4.12 8.08 9.32", "N 2.09 8.16 9.28", "N 4.12 2.03 9.24", "V 6.23 2.04 9.20", "N 0.09 6.11 9.18", "N 4.12 6.11 9.17", "N 0.09 2.04 9.17", "V 4.32 4.09 9.15", "V 0.07 0.03 9.15", "N 6.17 0.00 9.14", "V 8.07 4.06 9.12", "V 6.20 6.12 9.10", "N 6.19 4.09 9.03", "V 4.09 4.09 4.05", "V 6.14 6.14 4.05", "V 4.09 0.00 4.05", "V 6.14 2.05 4.05", "V 0.00 4.09 4.05", "V 2.05 6.14 4.05", "V 0.00 0.00 4.05", "V 2.05 2.05 4.05", "N 6.14 4.09 4.05", "N 0.00 6.14 4.05", "N 6.14 0.00 4.05", "N 0.00 2.05 4.05", "N 2.05 4.09 4.05", "N 4.09 6.14 4.05", "N 2.05 0.00 4.05", "N 4.09 2.05 4.05"]}, "notes_on_the_results": {"doubts": ["It's magnetic in r²SCAN+rVV10 (34.6 μB over all atoms) but hardly or not at all in rev-vdW-DF2, so that may be r²SCAN's known excess of magnetism.", "In r²SCAN+rVV10 the program warned of: unconfirmed state.", "In RPBE the program warned of: density in vacuum.", "In rev-vdW-DF2 the program warned of: density in vacuum, unconfirmed state.", "Of the starting surface: It's magnetic in r²SCAN+rVV10 (36.8 μB over all atoms) but hardly or not at all in rev-vdW-DF2, so that may be r²SCAN's known excess of magnetism.", "Of the starting surface: In r²SCAN+rVV10 the program warned of: unconfirmed state.", "Of the starting surface: In RPBE the program warned of: unconfirmed state.", "Of the starting surface: In rev-vdW-DF2 the program warned of: unconfirmed state.", "An added atom is bonded to a held one, so the slab is thin for this layer."]}, "run_times": ["r²SCAN+rVV10 relaxation of the starting surface in our DFT code, with other functionals' single points (64 atoms): 5,488 s on 16 vCPUs (AMD EPYC).", "r²SCAN+rVV10 relaxations of a gas in our DFT code, with other functionals' single points, 7 runs (1 to 5 atoms): 29 to 2,815 s each on 8 vCPUs (AMD EPYC, AMD EPYC 9755).", "relaxations with the treatment undone, on the learned potential PET-MAD-S (1.6): 69 s on 32 vCPUs (AMD EPYC 9755).", "r²SCAN+rVV10 relaxations of the surfaces that products leave behind, in our DFT code, with other functionals' single points, 2 runs (63 to 74 atoms): 2,286 to 18,945 s each on 32 vCPUs (AMD EPYC, AMD EPYC 9755).", "basin hopping on the learned potentials PET-MAD-XS and PET-MAD-S (1.6), 3 runs (76 atoms): 1,055 to 1,749 s each on 16 vCPUs (AMD EPYC, Intel Xeon).", "random changes to structures, with no calculation, 2 runs: 7 to 13 s each on 4 vCPUs (AMD EPYC, AMD EPYC 9755).", "relaxations with a learned potential, and not DFT, 3 runs (76 atoms): 2 to 12 s each on one shared H100.", "r²SCAN+rVV10 relaxations of a coverage's candidates in our DFT code, with other functionals' single points, 2 runs (76 atoms): 10,928 to 11,605 s each on 32 vCPUs (AMD EPYC, AMD EPYC 9755).", "a look for atoms to remove, on the learned potential PET-MAD-S (1.6): 46 s on 32 vCPUs (AMD EPYC 9755)."]}